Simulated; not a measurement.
{"formula": "Cs3MgSn2Cl9", "space_group": "P-3m1", "property": "Mössbauer parameters", "of": {"nucleus": "119Sn"}, "method": {"name": "r²SCAN+rVV10", "program": "dft", "known_error": "In our tests its isomer shifts missed 27 measured ones by 0.12 mm/s on average, and its splittings were typically a quarter off, and too large for tin(II)."}, "notes": ["The parameters are for atoms at rest. Velocities are for the γ ray of 23.87 keV. The splitting has the sign of eQVzz, for the excited level's tabulated quadrupole moment Q of −132 mb (Stone, IAEA, INDC(NDS)-0833, 2021).", "The isomer shift is against CaSnO₃ or SnO₂, from the density at the nucleus by a straight line that is fitted to the measured shifts of 27 sites. How well it ranks similar crystals hasn't been tested.", "Spin–orbit coupling is left out, which can move the gradients at and beside Sn. In our tests it moved some heavy elements' by next to nothing, and Bi's in Bi₂Se₃ by over half.", "The remaining notes are on the crystal's structure and ground state.", "The gap of a halide in r²SCAN+rVV10 is typically 25 to 35% too narrow, by our tests."], "values": {"sites": {"Sn": {"isomer_shift_mm_per_s": 4.3, "quadrupole_splitting_mm_per_s": 0.03, "Vzz_1e21_V_per_m2": -0.41, "asymmetry": 0, "Vzz_axis": "along c"}}}, "structure": {"cell": {"a": 7.585, "c": 9.258}, "sites": [["Cs", "1a", 0, 0, 0], ["Cs", "2d", "1/3", "2/3", 0.3389], ["Mg", "1b", 0, 0, 0.5], ["Sn", "2d", "1/3", "2/3", 0.8212], ["Cl", "3e", 0.5, 0, 0], ["Cl", "6i", 0.1549, 0.8451, 0.6559]], "relaxed_in": "r²SCAN+rVV10", "starting_structure": "a calculated one from the Alexandria database"}, "ground_state": {"method": "r²SCAN+rVV10", "program": "dft", "energy_above_hull_meV_per_atom": 23, "magnetic_order": "none"}, "notes_on_the_results": {"notes": ["By Löwdin's projections, Sn's valence shell holds 1.91 s and 1.35 p electrons, of which the p orbital along the axis of Vzz holds 0.45 electrons, and the two across it 0.45 each on average. These counts move charge from anions to cations, so they compare only between sites with like neighbours, and to about 0.03 electron. In our tests an imbalance of under 0.2 electron followed the gradient poorly. In a few test crystals an s electron was worth about +3.6 mm/s of shift, and a p electron −0.4."]}, "run_times": {"this_property": ["r²SCAN+rVV10 single point with electric field gradients (15 atoms, 100 k-points): 28 s on 4 vCPUs (Intel Xeon).", "r²SCAN+rVV10 single point (15 atoms, 100 k-points): 39 s on 4 vCPUs (Intel Xeon).", "Together these used 4.5 vCPU-minutes."]}}